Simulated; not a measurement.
{"formula": "Ti5NbPt2", "space_group": "P-4m2", "property": "surface energy and work function", "of": {"face": "(1 1 0)", "termination": "half a plane of TiNb, with 2 Ti at 0.90 Å beneath it as cut"}, "method": {"name": "r²SCAN on a slab", "program": "dft"}, "notes": ["The cut leaves half of one plane on each side, and a face that ends in a whole plane can have very different values.", "The cut breaks 27.9 Ti–Ti (2.54 to 3.10 Å), 16.7 Ti–Pt (2.84 Å), 11.1 Ti–Nb (3.11 Å) and 5.6 Nb–Pt (2.83 Å) bonds per nm², for the two new faces together.", "The slab is bare and stoichiometric. A learned potential (PET-OMat) chose its cut and starting positions, from which r²SCAN relaxed it.", "The values leave out spin–orbit coupling."], "caution": "Some of these results are doubtful; see the notes after them.", "structure": {"cell": {"a": 5.087, "c": 4.991}, "sites": [["Ti", "1a", 0, 0, 0], ["Ti", "4k", 0.2508, 0.5, 0.2463], ["Nb", "1d", 0, 0, 0.5], ["Pt", "2g", 0, 0.5, 0.7491]], "relaxed_in": "r²SCAN", "starting_structure": "a calculated one from the Open Quantum Materials Database", "slab": {"atoms": 48, "thickness_A": 10.8, "surface_cell": {"a": 4.99, "b": 14.39, "gamma": 90.0}}}, "values": {"surface_energy_J_per_m2": null, "work_function_eV": null}, "ground_state": {"method": "r²SCAN", "program": "dft", "energy_above_hull_meV_per_atom": 0, "magnetic_order": "antiferromagnetic"}, "notes_on_the_results": {"notes": ["Those differ slightly, which adds to the error of any difference between the runs, and can by itself fail a check.", "The slab, or the cell that it's set against, may not have kept the crystal's state of spins and orbitals. So its figures are unreliable, and none is given as a value.", "The remaining notes are on the crystal's structure and ground state.", "DFT often gives a metal weak moments that the real one lacks, so this one's may not be real."], "on_the_method": {"known_error": "None applies, since it gives no value."}}, "run_times": {"this_property": ["The learned potential PET-OMat, first guess at the structure, which DFT may not use (8 atoms): 10 s on 4 vCPUs (AMD EPYC).", "The learned potential PET-OMat, screening and relaxations of candidate slabs, 3 runs (at most 96 atoms): from 44 s (1 face) to 2.2 min (12 faces) on 16 vCPUs (AMD EPYC), summing to 4.0 min.", "r²SCAN relaxation in a fixed cell, 5 runs (spin-polarised, cell with vacuum): from 2.2 min (24 atoms, 64 k-points, 5 steps) to 13 min (48 atoms, 36 k-points, 5 steps) on 16 vCPUs, summing to 35 min.", "r²SCAN single point, 12 runs (spin-polarised): from 20 s (8 atoms, 1,573 k-points) to 16 min (24 atoms, 88 k-points, cell with vacuum) on 16 vCPUs, summing to 54 min.", "r²SCAN relaxation in a fixed cell (24 atoms, 48 k-points, spin-polarised, cell with vacuum, 5 steps): 13 min on 16 vCPUs (AMD EPYC).", "r²SCAN relaxation in a fixed cell (48 atoms, 24 k-points, spin-polarised, cell with vacuum, 6 steps): 4.9 h on 32 vCPUs (Intel Xeon).", "r²SCAN relaxation in a fixed cell, with its SCF unconverged (48 atoms, 24 k-points, spin-polarised, cell with vacuum): 51 min on 16 vCPUs (Intel Xeon).", "Together these used 198 vCPU-hours.", "These runs were for 7 cuts of its faces together."]}}